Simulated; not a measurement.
{"formula": "RbBe2P3O10", "space_group": "C2/c", "property": "point defect", "of": {"defect": "interstitial Be"}, "method": {"name": "r²SCAN supercell at one k-point, searched from several starting structures in PBEsol, corrected for its size, and set against HSE06's band edges", "program": "VASP 6.6.1, with our DFT code for the band edges and the permittivity, and pydefect 0.10.1 for the correction"}, "notes": ["Charges from +2 to −4 were calculated, in a supercell of 128 atoms whose images lie 12.2 Å apart. There, at one mean-value k-point, away from Γ, VASP relaxed 15 defect structures with PBEsol, and then, with r²SCAN, the best at each charge that the defect held. A relaxation stops, often at its first step in the second functional, once it is predicted to gain under 4 meV more in the first or 8 meV in the second, and that gain is counted. One that runs out of steps may have up to 50 meV left. The size correction (after Kumagai and Oba) uses a static permittivity of 4.7 to 6.1 by axis.", "The remaining notes are on the crystal's structure and ground state.", "The gap in r²SCAN is typically 20 to 30% too narrow, by our tests."], "caution": "Some of these results are doubtful; see the notes after them.", "values": {"host_band_gap_eV": 7.6, "stable_charges": null, "transition_levels": [{"charges": "+2/0", "above_valence_band_eV": 3.75, "below_conduction_band_eV": 3.85}, {"charges": "0/-2", "above_valence_band_eV": null, "below_conduction_band_eV": null}, {"charges": "-2/-3", "above_valence_band_eV": null, "below_conduction_band_eV": null}], "formation_energy_with_fermi_level_at_valence_band_top_eV": {"+2": -3.71, "0": 3.78, "-1": 10.17, "-2": null, "-3": 21.68, "-4": 29.45}, "formation_energy_with_fermi_level_in_mid_gap_eV": 3.78, "growth_for_these_energies": {"favours_the_defect": "most", "chemical_potentials_from_elements_at_0_K_eV": {"Be": -2.66}, "in_equilibrium_with": ["elemental P", "solid RbBePO₄ from the Materials Project", "solid Be₃(PO₄)₂ (structure by analogy)"]}, "opposite_growth": {"chemical_potentials_from_elements_at_0_K_eV": {"Be": -6.01}, "in_equilibrium_with": ["O₂ gas at 1000 K and 1 bar", "solid RbBeP₃O₉ (structure by analogy)"], "adds_to_formation_energy_eV": 3.35}, "unpaired_electrons": {"+2": 0, "0": 0, "-2": 0, "-3": 1}}, "structure": {"cell": {"a": 12.213, "b": 8.715, "c": 8.956, "beta": 117.4}, "sites": [["Rb", "4e", 0, 0.2001, 0.25], ["Be", "8f", 0.2438, 0.0438, 0.0623], ["P", "4e", 0, 0.6188, 0.25], ["P", "8f", 0.1828, 0.1849, 0.7467], ["O", "8f", 0.0486, 0.2709, 0.6523], ["O", "8f", 0.106, 0.4727, 0.8763], ["O", "8f", 0.1707, 0.0675, 0.8625], ["O", "8f", 0.1955, 0.115, 0.6018], ["O", "8f", 0.2246, 0.1893, 0.1629]], "relaxed_in": "r²SCAN", "starting_structure": "a measured one from the Crystallography Open Database"}, "ground_state": {"method": "r²SCAN", "program": "our DFT code", "energy_above_hull_meV_per_atom": 0, "magnetic_order": "none"}, "notes_on_the_results": {"notes": ["Aligned by the mean electrostatic potential, HSE06's valence-band top lies 0.87 eV below r²SCAN's, and its conduction-band bottom 0.31 eV above r²SCAN's, whose gap is 6.42 eV with the supercell's settings. Unless it is said below, a deep level stays put while those edges move, so its depth changes by that edge's shift.", "The level (+2/0) takes more than one electron at once (negative U), and there the charge +1 lies 1.12 eV higher.", "At a charge of +2, it has 3 O at 1.50 to 1.62 Å, and one O atom has moved 1.0 Å towards it. At a charge of 0, it has 3 O at 1.62 to 1.80 Å, and 2 O atoms have moved 1.1 to 1.2 Å off their sites. At a charge of −3, with one unpaired electron and 70% of the atoms' spin on one P and three O, it has 2 O at 1.53 to 1.58 Å, and 2 P atoms have moved 1.2 to 1.3 Å off their sites.", "At a charge of −4 it or the atoms near it can rearrange, but the best such structure that was found misses being stable by 0.17 eV where it comes nearest: it has 2 O at 1.63 to 1.75 Å, and 2 O atoms have moved 1.0 to 1.2 Å away from it.", "From its element at 0 K, whatever else that would form, it costs 2.66 eV less.", "The following capture's numbers are only for information, and aren't settled, since the energy of one of its two charges isn't. At a charge of −3 the defect can capture a hole from the valence-band top, which frees 5.52 eV. The atoms then move, by 10.5 amu^½ Å in mass-weighted distance, and give 1.69 eV to phonons, so the emission peaks at 3.83 eV. Of that relaxation, 0.45 eV is the correction for the cell's size, mostly for the ions' polarisation beyond it. The motion and its forces are only those within the cell. By the forces that set off that motion, the phonons' mean energy is 66 meV, and so the Huang–Rhys factor is 25. That makes the band 0.79 eV wide at half its height in the cold, and 0.85 eV at 300 K. The two states' parabolas cross 2.2 eV up, which is the classical barrier to capture without light. Any error in HSE06's gap passes into these energies. This capture is at the level (−2/−3), 5.52 eV above the valence-band top and 2.08 eV below the conduction-band bottom. That isn't among the levels above, since the state at a charge of −2 misses being stable by 0.44 eV where it comes nearest. In that state, it has 1 O at 1.56 Å, and one P atom has moved 0.9 Å towards it.", "At a charge of −3 the defect has more electrons than its kind usually holds. The extra electrons may be trapped on the host's atoms beside it, and no run shows whether they would be lower if trapped far away.", "The closed shell at a charge of −2 came out unstable beside a stable open one, from whose structure it wasn't started. So a lower form or spin of it may have been missed, and its energy and levels aren't settled.", "These numbers aren't settled, and are only for information. The charges that came out stable are +2, 0 and −3. With the Fermi level at the valence-band top, the formation energy came out at 16.16 eV at a charge of −2. Counted from the valence-band top, the runs put the level (0/−3) at 5.96 eV.", "With the Fermi level at the valence-band top, the formation energy is 1.15 eV at a charge of +1. By these runs that charge is never stable.", "O₂ is taken as no richer than at 1000 K and 1 bar, and all else is at 0 K. With the Fermi level less than 1.86 eV above the valence-band top, or less than 0.37 eV below the conduction-band bottom, its energy is below zero, so it would form until it had pushed the Fermi level back.", "The size correction reaches 4.2 eV, so the energy at a charge of −3 and −4 is less sure. Each charge's spin was chosen at a k-point that splits degenerate levels, and in PBEsol unless another came close there, so a higher one may be the true one. Only its likeliest places were calculated, so a lower one may have been missed. Only the nearest neighbours are listed, so longer bonds may be left out. HSE06 often makes so wide a gap too narrow, by a few tenths of an eV or, in the widest, by over 2 eV, so levels may lie further from one edge or both than is given, and one just inside the true gap may be missed. The edges' error also passes into the formation energies of charged states, and of those with a shallow or localised carrier."], "on_the_method": {"known_error": "This sort of defect wasn't checked systematically, but donors' levels deeper than 0.1 eV were 0.4 eV from measured ones on average, and anion vacancies' 0.6 eV; formation energies were 0.5 eV off for Schottky and Frenkel pairs, nearly all in halides, and a like calculation of neutral oxygen vacancies was 0.8 eV off."}}, "run_times": {"this_property": ["Our DFT code, r²SCAN single point (32 atoms, 3×3×3 k-mesh): 12 s on 4 vCPUs (AMD EPYC).", "Our DFT code, HSE06 single point with band energies (32 atoms, 16 k-points, bands at 1 k-point): 68 s on 16 vCPUs (AMD EPYC).", "Our DFT code, r²SCAN single point with band energies (32 atoms, 48 k-points, bands at 4 k-points): 10 s on 16 vCPUs (AMD EPYC).", "Our DFT code, r²SCAN DFPT Γ-point phonons, permittivity and Born charges with their ground state (32 atoms, 3×3×3 k-mesh, further k-points of its own for the field's response): 52 s on 16 vCPUs (AMD EPYC).", "pydefect, finite-size charge corrections, 21 runs: 2 to 4 s each on 4 vCPUs, summing to 52 s.", "Its runs, timed or not, include those on the perfect crystal, and any on an element, but not those behind its hull of competing phases."]}}